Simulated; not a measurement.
{"formula": "Sm", "space_group": "Fm-3m", "property": "surface energy and work function", "of": {"face": "(1 1 1)", "termination": "Sm, with Sm at 2.96 Å beneath it as cut"}, "method": {"name": "r²SCAN on a slab", "program": "our DFT code", "known_error": "In our r²SCAN tests, work functions were 0.2 eV too low on average and up to 0.7 (37 faces of 16 crystals), and five elements' mean surface energies within 21% of measurement; compounds' are untested."}, "notes": ["The surface stress is rough: in our test on one face of a metal, it went from 0.8 to 1.9 N/m with the mesh and the thickness.", "The cut breaks 26.3 Sm–Sm (3.63 Å) bonds per nm², for the two new faces together.", "The slab is bare and stoichiometric. A learned potential (PET-OMat) chose its cut and starting positions, from which r²SCAN relaxed it. A reconstruction may have been missed, and no other thickness was tried.", "The remaining notes are on the crystal's structure and ground state.", "Sm is calculated as trivalent, with its 4f electrons held in the core, so their moment and levels are left out. Its PAW file is pslibrary's, regenerated with an added f projector that was set by agreement with VASP."], "values": {"surface_energy_J_per_m2": 0.95, "work_function_eV": 3.22, "tensile_surface_stress_averaged_over_directions_N_per_m": 0.6, "outer_atoms_move_out_from_slab_middle_A": {"Sm": -0.06}}, "measured": ["Measured on Sm (rhombohedral, R-3m): work function 2.7 eV."], "structure": {"cell": {"a": 5.133}, "sites": [["Sm", "4a", 0, 0, 0]], "relaxed_in": "r²SCAN", "starting_structure": "a calculated one from the Open Quantum Materials Database", "slab": {"atoms": 5, "thickness_A": 14.8, "surface_cell": {"a": 3.63, "b": 3.63, "gamma": 120.0}}}, "ground_state": {"method": "r²SCAN", "program": "our DFT code", "energy_above_hull_meV_per_atom": 15, "magnetic_order_without_4f_moments": "none"}, "notes_on_the_results": {"notes": ["The remaining notes are on the crystal's structure and ground state.", "The crystal lies 15 meV per atom above another structure of this formula, a measured one (COD 1540173) in space group P6_3/mmc."]}, "run_times": {"this_property": ["The learned potential PET-OMat, first guess at the structure, which DFT may not use (1 atom): 7 s on 4 vCPUs (AMD EPYC).", "The learned potential PET-OMat, screening and relaxations of candidate slabs, 3 runs (at most 112 atoms): from 12 s (1 face) to 28 s (7 faces) on 16 vCPUs (AMD EPYC), summing to 58 s.", "Our DFT code, r²SCAN relaxation in a fixed cell, 2 runs (100 k-points, cell with vacuum): 13 s (5 atoms, 3 steps) and 25 s (6 atoms, 5 steps) on 4 vCPUs (Intel Xeon).", "Our DFT code, r²SCAN relaxation in a fixed cell, 2 runs (cell with vacuum): 21 s (9 atoms, 80 k-points, 4 steps) and 28 s (18 atoms, 40 k-points, 7 steps) on 16 vCPUs.", "Our DFT code, r²SCAN single point, 7 runs: from 16 s (5 atoms, 225 k-points, cell with vacuum) to 68 s (9 atoms, 165 k-points, cell with vacuum) on 4 vCPUs (Intel Xeon), summing to 4.3 min.", "Our DFT code, r²SCAN single point (18 atoms, 90 k-points, cell with vacuum): 24 s on 16 vCPUs (AMD EPYC).", "Together these used 55 vCPU-minutes.", "These runs were for 4 cuts of its faces together."]}}